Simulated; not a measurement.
{"title": "A matched pair for the selective deposition of HfO₂: Hf(NMe₂)₄, with BuSH as the inhibitor, on W(110) and on dried SiO₂", "precursor": "Hf(NMe₂)₄ [tetrakis(dimethylamido)hafnium]", "inhibitor": "BuSH [butanethiol]", "co-reactant": "H₂O [water]", "series": ["Selective deposition: Hf(NMe₂)₄ [tetrakis(dimethylamido)hafnium], after BuSH [butanethiol], on two surfaces. The first is bare W(110), and the second is each member in turn"], "method": "Plane-wave PAW DFT, on periodic slabs. Learned potentials quenched any glass and proposed the poses and paths, and r²SCAN+rVV10 refined the lowest, so it gives the structures, bond lengths and charges. The other functionals' energies are single points on those structures, with hybrids only where the slab has a gap. A lower pose or path may exist, and only a few sorts of first reaction were searched. On a layer those were up to three sorts at what is left of the surface, and one attack on the inhibitor.", "known_errors": "Such calculations failed our test of whether they predict a measured selectivity. A kinetic rule, which we fixed beforehand, turned their energies into a call of growth on one surface, on the other, or with no selectivity. It was right for 22 of 50 published cases (44%), where always saying “no selectivity” is right for 25. Of the 25 selective cases it got 6 and had 3 backwards, and it called 9 of the other 25 selective. Where all the functionals agreed it was right for 19 of 38. On 24 further cases it got 11, as does that same guess. This tests the slabs, the energies and that rule together, and says nothing of any one energy's accuracy. The simpler comparisons of rates that are given here weren't tested themselves, and neither they nor the methods' agreement should be read as a forecast of whether or where a film grows. Each surface is one small, ideal patch, which is taken to stay as it is. A rate is that of the most reactive site that was found, however scarce, so a face with few such sites can seem as reactive as one with many. Steps, grain boundaries, dirt, later reactions, the precursor's decomposition in the gas and the growth of nuclei are left out, so a ratio of first steps' rates isn't a film's selectivity. This method's transition states missed our check against measurements: r²SCAN+rVV10 put 18 of 19, mostly of small molecules on silicon and metals, lower against the gas than experiments do, and was off by 0.38 eV on average (76% of their mean size, or 3.7 decades in a rate at 250 °C), and rev-vdW-DF2 by 0.30 eV (59%). A second check judged r²SCAN+rVV10's mean errors by pass marks that we fixed beforehand. Its measurements are mostly of small molecules, and its desorptions mostly of weakly bound ones, near 200 K. The 55 free-energy barriers to desorption from metals were 22% off, mostly too high, which passes, but is no better than guessing one value for all (rev-vdW-DF2 was 30% off, mostly too low, and misses). Without Au and Ag r²SCAN+rVV10's error is 32%, which would miss. The 31 on bare oxides and graphite were 18% off, which passes (rev-vdW-DF2 was 29% off, and misses). The 20 prefactors of desorption were 1.5 decades off, mostly too high, which only just passes, but is no better than guessing one value for all. The 16 free-energy barriers to a first reaction on metals were 26% off, mostly too low, which misses (rev-vdW-DF2 was 26% off, mostly too low, and misses). The 14 free-energy barriers to a layer's decomposition on metals were 51% off, mostly too high, which misses, and is no better than guessing one value for all (rev-vdW-DF2 was 50% off, and misses). The worst was four times too high, in a perfect layer that left its fragments no free site, and 3 more layers gave no value. The 10 chances that a precursor reacts at a collision were 4.2 decades off, too high in 8, which misses, and is no better than guessing one value for all (rev-vdW-DF2 was 4.0 decades off, too high in 8, and misses). About half of those references are our estimates from the dose that saturates a face, whereas the calculation is for its best site. The 12 chances that H₂ or CH₄ reacts at a collision with a metal were 1.6 decades off, too high in 12, which passes (rev-vdW-DF2 was 1.0 decades off, too high in 10, and passes). The 43 full layers' densities were 27% off, which misses. On metals the outcome was right for 42 of 43 molecules that react on heating, and 18 of 27 that leave whole, which misses. Another 5 of its slowest cases hadn't ended. No rate was checked for a precursor of Mo, Ru or Hf, on a native oxide, or for any precursor on a layer. The dried SiO₂ slab isn't in its lowest form. The values here count from the slab as it was prepared, unless they say otherwise. ", "definitions": "Energies are electronic ones, in eV, with no zero-point term. A binding energy, a top and a reaction energy count from the surface and the molecule apart, and are negative where they lie lower. A reaction's top is its highest saddle, or what stands in for one, and its products may lie higher still. Its barrier is that top above the whole molecule's bound state, as it's given. No barrier was searched between that state and the gas or a path's start, so the desorption barrier is taken as the binding's size. A reaction's values are those of the site where its path was followed, and its product may lie lower at another. A table of the fastest reaction's rates takes each method's own fastest at each temperature. But on a layer each reaction's way in from the gas was followed too, and gives the top where it's the harder step. A layer's loss counts from the intact layer, with any co-reactant apart. It's that of one of the better-held molecules, so a weaker one may go sooner, and the last ones later. A method that has no value for it is given r²SCAN+rVV10's in the fates. Those and the uptakes are a freshly dosed layer's, before any co-reactant. A star marks what is bound to the surface, and ·H a molecule or ligand that has taken up a hydrogen.", "rates": {"about": "Rates are by transition-state theory, from each named method's energies on r²SCAN+rVV10's structures, with a value for each temperature. The spread is the range of the methods' logarithms. rev-vdW-DF2 and optB88-vdW are close kin, so their agreement shows little. Gases are ideal, with their translation, rigid rotation, symmetry number and spin. Calculated vibrations are r²SCAN+rVV10's harmonic ones, of the whole molecule and of the surface's light atoms that it engages. A small imaginary one counts as real, and any under 50 cm⁻¹ is raised to that. Estimated vibrations come from a rule of ours, which turns a gas's rigid motions into soft vibrations and is fitted to calculated ones, so their prefactors are only typical ones. On 919 calculated states, most of them outside that fit, it misses the free energy's thermal part by 12% on average (about 13-fold in a rate at 280 °C), and by far more with bulky ligands, so it's shifted to match a like calculated state where there is one. For a bulky precursor that is bonded or reacting on an insulator's layer, that shift instead comes from fits of ours to how tightly its structure is held, made on about 4,000 calculated states. With each face left out in turn, they miss those states' thermal part by 5% on average (about threefold in a rate at 250 °C). They're less sure in the most crowded states, and at a top that is no saddle. On a conductor's layer the same fits are used, and are less sure, since they were made on insulators. They're corrected there by half of their mean miss on the clean face, for that precursor or else for others. Every site is taken to cover 0.2 nm², to match the calculated one, to ignore its neighbours and to trap each molecule that strikes it while it's empty. Desorption follows from that by detailed balance. “At once” marks a constant over kT/h, about 10¹³ s⁻¹, where this theory fails and no spread is given. A reaction's rate is how fast an unreacted site is converted for good, if that were its only reaction. A product can fall back until its by-product leaves, or until a further step uses it up, which is assumed to take a second. Only the time that a site spends unreacted is counted, so a rate can exceed that step's. A reaction with no barrier, whose product lies below the bound molecule, is taken straight from the gas, with no wait as that molecule, so its rate is an upper limit. A layer's group that leaves as a molecule counts as lost only once it's in the gas. An H atom that splits off an arriving molecule on a metal is assumed not to return. The rate includes the wait for a molecule, so it can't exceed the collisions, and methods that all reach that limit may still differ on the barrier. Tunnelling, other conformers and a weakly bound molecule's free gliding are left out, so the spread isn't the whole error. These are single steps on an ideal face, and not rates of growth.", "celsius": [150, 250, 350], "pressures_Pa": {"precursor": 10, "inhibitor": 100, "co-reactant": 100}}, "surfaces": {"W(110)": {"is": "bare W(110)", "work_function_eV": {"r²SCAN+rVV10": 4.99}}, "dried SiO₂": {"is": "dried amorphous SiO₂, with strained, exposed Si and 1.4 free OH per nm²", "note": "This is one patch of 1.5 nm² of one glass, whose sites differ from each other and from other patches'. It has strained small rings, and hollows about 5 Å deep. Its two silanols are a vicinal pair, with no hydrogen bond. One top Si is strongly flattened, and may be unusually reactive.", "slab's_band_edges_from_the_vacuum_eV": {"r²SCAN+rVV10": {"highest_filled": -8.0, "lowest_empty": -2.2}, "HSE06-D3(BJ)": {"highest_filled": -8.93, "lowest_empty": -2.02}}}}, "precursor_on_the_clean_surfaces": {"W(110)": {"cell": "1.13 nm², 64 atoms before the gas, 3×3 k-points and 510 eV", "whole_molecule": {"held_by": "3 bonds between its Hf and the face's W and 3 bonds between its N and the face's W", "shortest_distances_Å": {"its Hf to the face's W": 2.97, "its N to the face's W": 2.3}, "its_most_stretched_bond": "Hf–N, by 7%", "bader_charge_of_the_bound_molecule_e": -0.37, "binding_energy_eV": {"r²SCAN+rVV10": -4.02, "rev-vdW-DF2": -3.41, "optB88-vdW": -3.36, "spread": "0.66 eV (16%)"}, "vibrations": "calculated", "desorption": {"log10_prefactor_per_second_at_250_C": 23.8, "log10_rate_constant_per_second": {"r²SCAN+rVV10": [-23.7, -14.6, -8.5], "rev-vdW-DF2": [-16.6, -8.8, -3.6], "optB88-vdW": [-15.9, -8.3, -3.2], "spread": [7.8, 6.3, 5.3]}}}, "fastest_reaction_by_r²SCAN+rVV10_at_250_C": {"equation": "Hf(NMe₂)₄ → C₈H₂₃HfN₄* + H*, by C–H scission", "sort": "scission of one of its C–H bonds", "lengths_at_its_top_Å": {"C–H, parting": 1.48}, "bader_charge_of_the_gas's_atoms_at_its_end_e": -1.24, "reaction_energy_eV": {"r²SCAN+rVV10": -4.89, "rev-vdW-DF2": -4.13, "optB88-vdW": -3.96, "spread": "0.93 eV (19%)"}, "vibrations": "calculated", "log10_prefactor_per_second_at_250_C": 13.2}, "other_reactions": [{"equation": "Hf(NMe₂)₄ → Hf(NMe₂)₃* + NMe₂*", "doubts": ["Some of these results are doubtful; see the notes after them."], "r²SCAN+rVV10": {"reaction_energy_eV": -4.24}, "notes_on_the_results": {"doubts": ["At 250 °C its product mostly falls back.", "One of its bonds parts where no saddle was located, so its saddle is that of another stage."]}}]}, "dried SiO₂": "It isn't given here."}, "inhibitor_on_the_clean_surfaces": {"W(110)": {"cell": "1.13 nm², 64 atoms before the gas, 3×3 k-points and 510 eV", "whole_molecule": {"held_by": "2 bonds between its S and the face's W", "shortest_distances_Å": {"its S to the face's W": 2.42}, "bader_charge_of_the_bound_molecule_e": -0.22, "binding_energy_eV": {"r²SCAN+rVV10": -2.16, "rev-vdW-DF2": -1.87, "optB88-vdW": -1.83, "spread": "0.33 eV (15%)"}, "vibrations": "calculated", "desorption": {"log10_prefactor_per_second_at_250_C": 18.3, "log10_rate_constant_per_second": {"r²SCAN+rVV10": [-6.5, -1.8, 1.4], "rev-vdW-DF2": [-3.0, 1.1, 3.8], "optB88-vdW": [-2.5, 1.5, 4.2], "spread": [4.0, 3.3, 2.8]}}}, "fastest_reaction_by_r²SCAN+rVV10_at_250_C": {"equation": "BuSH → SBu* + H*, by S–H scission", "doubts": ["Some of these results are doubtful; see the notes after them."], "sort": "scission of its S–H bond", "bader_charge_of_the_gas's_atoms_at_its_end_e": -1.09, "vibrations": "calculated", "notes_on_the_results": {"doubts": ["No barrier was found on the path to its product, so its rate is an upper limit."]}}, "other_reactions": [{"equation": "BuSH → C₄H₉* + S* + H*, in which further bonds part too", "doubts": ["Some of these results are doubtful; see the notes after them."], "notes_on_the_results": {"doubts": ["Bonds other than its own changed too, and the energies include that.", "A path with a saddle 0.62 eV lower was passed over, for its poorer product or its other stages.", "Its reaction energy is that of a lower form of the product, to which no way was calculated."]}}]}, "dried SiO₂": {"whole_molecule": {"held_by": "1 bond between its S and the face's Si", "shortest_distances_Å": {"its S to the face's Si": 2.32}, "bader_charge_of_the_bound_molecule_e": 0.1, "binding_energy_eV": {"rev-vdW-DF2": -1.13, "optB88-vdW": -1.35, "HSE06-D3(BJ)": -1.27, "ωB97M-V": -1.17}, "vibrations": "calculated", "desorption": {"log10_prefactor_per_second_at_250_C": 18.2, "log10_rate_constant_per_second": {"rev-vdW-DF2": [6.2, 8.5, 10.1], "optB88-vdW": [3.6, 6.4, 8.3], "HSE06-D3(BJ)": [4.5, 7.2, 8.9], "ωB97M-V": [5.7, 8.1, 9.7]}}}, "fastest_reaction_by_r²SCAN+rVV10_at_250_C": {"equation": "BuSH → SBu* + H*, by S–H scission, opening one of the face's Si–O bonds", "doubts": ["Some of these results are doubtful; see the notes after them."], "sort": "scission of its S–H bond", "lengths_at_its_top_Å": {"S–H, parting": 1.49, "O–Si, parting": 2.02, "H–O, forming": 1.43, "S–Si, forming": 2.24}, "bader_charge_of_the_gas's_atoms_at_its_end_e": -0.05, "vibrations": "calculated", "log10_prefactor_per_second_at_250_C": 12.9, "notes_on_the_results": {"doubts": ["By r²SCAN+rVV10 at 250 °C its product mostly falls back, so its rate rests on the assumed further step, and would be higher if that is quicker."]}}}}, "inhibitor_layers": {"W(110)": {"form": "a layer of C₄H₉S from BuSH, held by S–W bonds (BuSH → C₄H₉S* + ½ H₂)", "molecules_in_the_cell": 9, "molecules_per_nm2": 6.1, "height_Å": 8.1, "bonds_to_the_face": {"S–W": {"for_each_molecule": 2.9, "mean_Å": 2.48}}, "share_of_the_face_hidden_from_above": 0.99, "widest_opening_from_above_Å": 0.4, "widest_opening_with_one_missing_Å": 3.0, "energy_of_adding_the_first_eV": {"r²SCAN+rVV10": -2.84, "rev-vdW-DF2": -2.58, "optB88-vdW": -2.56, "spread": "0.28 eV (10%)"}, "loss_by_heat": {"equation": "C₄H₉S* → C₄H₉* + S*", "doubts": ["Some of these results are doubtful; see the notes after them."], "vibrations": "calculated and estimated", "notes_on_the_results": {"doubts": ["By r²SCAN+rVV10 at 250 °C its product mostly falls back, so its rate of crossing is an upper limit on its decomposing by this path.", "In C₄H₉S* → C₄H₉* + S* nothing was followed to the gas. Its products were reached by no joined path, and may still lie far above their lowest places. So the molecule may decompose nearly as fast as it crosses that top.", "Its reaction energy is that of a lower form of the product, to which no way was calculated.", "The layer is crowded, in that its weakest molecule gains 0.6 eV less than a lone one in r²SCAN+rVV10. Any one molecule's loss can relieve that, so a fast loss may only thin the layer."]}}, "loss_by_H₂O": {"equation": "C₄H₉S* + H₂O → BuSH + OH*", "doubts": ["Some of these results are doubtful; see the notes after them."], "note": "In r²SCAN+rVV10 its top is crossed far faster than this, and the rate is set by the escape of what leaves.", "vibrations": "calculated", "notes_on_the_results": {"doubts": ["This is of H₂O's binding. The face has rearranged under the bound molecule, in that 1 of its W–S bonds parted. The binding includes that, and no barrier to it was searched for.", "The layer is crowded, in that its weakest molecule gains 0.6 eV less than a lone one in r²SCAN+rVV10. Any one molecule's loss can relieve that, so a fast loss may only thin the layer."]}}}, "dried SiO₂": {"form": "a layer of C₄H₉S and H from BuSH, held by S–Si bonds, in which each molecule has opened one of the face's own bonds (BuSH → C₄H₉S* + H*)", "doubts": ["Some of these results are doubtful; see the notes after them."], "molecules_in_the_cell": 1, "molecules_per_nm2": 0.7, "height_Å": 1.2, "bonds_to_the_face": {"S–Si": {"for_each_molecule": 1.0, "mean_Å": 2.1}}, "share_of_the_face_hidden_from_above": 0.27, "widest_opening_from_above_Å": 7.6, "face's_protons_left_in_the_cell": {"O–H": 3}, "energy_of_adding_the_first_eV": {"r²SCAN+rVV10": -2.75, "rev-vdW-DF2": -2.45, "optB88-vdW": -2.73, "HSE06-D3(BJ)": -2.92, "ωB97M-V": -2.7, "spread": "0.47 eV (17%)"}, "loss_by_heat": {"equation": "C₄H₉S* → C₄H₈ + SH*", "reaction_energy_with_the_by_product_in_the_gas_eV": {"r²SCAN+rVV10": 1.37, "rev-vdW-DF2": 1.23, "optB88-vdW": 1.39, "HSE06-D3(BJ)": 1.45, "ωB97M-V": 1.35, "spread": "0.22 eV (16%)"}, "vibrations": "calculated"}, "notes_on_the_results": {"doubts": ["The layer that we call full hides 27% of the face, not counting the face's own groups, and has an opening 7.6 Å wide. One more molecule can be added, and only our criterion on its energy stops the layer there.", "Its first molecule's energy is -2.75 eV in r²SCAN+rVV10, where the separate calculation of its reactions on the clean face gave -2.00, at another site or in another pose or cell."]}}}, "precursor_on_a_full_layer": {"W(110)": {"note": "These take the layer as given, though r²SCAN+rVV10 doesn't show it to stay at 150 or 250 or 350 °C.", "cell": "1.48 nm², with 210 atoms in the slab and its layer, 2×2 k-points and a cutoff of 510 eV", "whole_molecule": {"held_by": "no bond or hydrogen bond, going by distances", "shortest_distances_Å": {"its H to an inhibitor's H": 2.23}, "height_of_its_Hf_above_the_undisturbed_layer's_highest_heavy_atom_Å": 4.3, "bader_charge_of_the_bound_molecule_e": 0.01, "binding_energy_eV": {"r²SCAN+rVV10": -0.49, "rev-vdW-DF2": -0.42, "optB88-vdW": -0.67, "spread": "0.25 eV (51%)"}, "vibrations": "estimated", "desorption": {"log10_rate_constant_per_second": {"r²SCAN+rVV10": ["at once", "at once", "at once"], "rev-vdW-DF2": ["at once", "at once", "at once"], "optB88-vdW": [12.4, "at once", "at once"]}}}}, "dried SiO₂": {"note": "These take the layer as given, though r²SCAN+rVV10 doesn't show it to stay at 250 or 350 °C.", "whole_molecule": {"held_by": "bonding of its N to the face's Si and bonding of its Hf to the face's O", "shortest_distances_Å": {"its Hf to the face's O": 2.22, "its N to the face's Si": 1.84}, "height_of_its_Hf_above_the_undisturbed_layer's_highest_heavy_atom_Å": 1.2, "bader_charge_of_the_bound_molecule_e": 0.04, "binding_energy_eV": {"rev-vdW-DF2": -1.82, "optB88-vdW": -2.19, "HSE06-D3(BJ)": -2.16, "ωB97M-V": -2.26}, "vibrations": "estimated", "desorption": {"log10_prefactor_per_second_at_250_C": 22.8, "log10_rate_constant_per_second": {"rev-vdW-DF2": [2.6, 9.0], "optB88-vdW": [-1.8, 2.9, 6.1], "HSE06-D3(BJ)": [-1.5, 3.2, 6.3], "ωB97M-V": [-2.7, 2.2, 5.5]}}}, "other_reactions": [{"equation": "Hf(NMe₂)₄ → its products* (Si–O parted)", "doubts": ["Some of these results are doubtful; see the notes after them."], "r²SCAN+rVV10": {"reaction_energy_eV": -2.04}, "notes_on_the_results": {"doubts": ["At 250 °C its product mostly falls back.", "Its saddle wasn't followed down to the reactants and the products."]}}, {"equation": "[C₄H₉S]* + Hf(NMe₂)₄ → NMe₂* + [C₄H₉S]Hf(NMe₂)₃, where the inhibitor's group is in square brackets", "doubts": ["Some of these results are doubtful; see the notes after them."], "r²SCAN+rVV10": {"reaction_energy_with_the_by_product_in_the_gas_eV": -0.27}, "notes_on_the_results": {"doubts": ["Its saddle wasn't followed down to the reactants and the products."]}}]}}, "precursor_on_a_layer_with_one_molecule_missing": {"W(110)": {"note": "These take the layer as given, though r²SCAN+rVV10 doesn't show it to stay at 150 or 250 or 350 °C.", "cell": "1.48 nm², with 196 atoms in the slab and its layer, 2×2 k-points and a cutoff of 510 eV", "whole_molecule": {"held_by": "no bond or hydrogen bond, going by distances", "shortest_distances_Å": {"its N to an inhibitor's H": 2.6}, "height_of_its_Hf_above_the_undisturbed_layer's_highest_heavy_atom_Å": 3.1, "bader_charge_of_the_bound_molecule_e": 0.01, "binding_energy_eV": {"r²SCAN+rVV10": -0.66, "rev-vdW-DF2": -0.57, "optB88-vdW": -0.87, "spread": "0.30 eV (45%)"}, "vibrations": "estimated", "desorption": {"log10_rate_constant_per_second": {"r²SCAN+rVV10": [12.6, "at once", "at once"], "rev-vdW-DF2": ["at once", "at once", "at once"], "optB88-vdW": [10.1, 11.8, 13.0]}}}, "fastest_reaction_by_r²SCAN+rVV10_at_250_C": {"equation": "Hf(NMe₂)₄ → C₈H₂₃HfN₄* + H*, by C–H scission", "doubts": ["Its way in between the inhibitors wasn't followed all the way from the gas, and may have a higher point.", "Some of these results are doubtful; see the notes after them."], "sort": "scission of one of its C–H bonds", "lengths_at_its_top_Å": {"C–H, parting": 1.94}, "reaction_energy_eV": {"r²SCAN+rVV10": 0.34, "rev-vdW-DF2": 0.52, "optB88-vdW": 0.22, "spread": "0.30 eV (88%)"}, "vibrations": "estimated", "log10_prefactor_per_second_at_250_C": 8.5, "notes_on_the_results": {"doubts": ["Its saddle wasn't followed down to the reactants and the products.", "Its product has a HfC₈H₂₃N₄ with no bond to the face or the layer. Whether that would stay wasn't calculated.", "The search met a form of the layer that lies 0.20 eV below the one that it was given, and its energies count from that."]}}, "notes_on_the_results": {"doubts": ["The search met a form of the layer that lies 0.20 eV below the one that it was given, and its energies count from that."]}}, "dried SiO₂": "The cell holds one molecule, so this is the clean surface."}, "comparison": {"about": "These are calculated steps on ideal slabs, and no forecast of whether or where a film grows, even where the methods agree. A rule that we built on such steps called 22 of 50 published cases of selective deposition rightly (44%), where always saying “no selectivity” gets 25. What follows comes from the same states as the rates above. The precursor's uptake is how often an empty site gains it for at least a second. Where the bound molecule stays that long, every collision is assumed to count, less any that a calculated saddle before that state turns back. Otherwise it's the collisions times the chance of its likeliest reaction that leaves its central atom there. It has a range where a product can fall back or carry that atom off, or where the whole molecule, if it ignored its neighbours, would fill most sites but leaves within a second, as the further step that uses that state up takes a second or no time. Where r²SCAN+rVV10 has a by-product leave within that second, its calculated exit is the further step, and gives no range. By our own criterion the inhibitor stays where a lone molecule takes the layer's form within 100 s at 100 Pa, and then can't return to the gas within a second. A form that loses an H to a metal, or an acidic one to a bare metallic nitride's N or a metal's adsorbed O (whose hop to the metal is assumed), stays instead unless it's over 0.2 eV uphill in free energy, with that H adsorbed or gone as H₂ at 0.1 Pa, and always where we lack the H's energy. The layer is then taken to be complete, unless heat removes one of its molecules, or takes one over the top of a scission on a metal (other than a β hydrogen's), within a second, which may only thin it, and the precursor then has no rate. Nor has it where a form that wouldn't last crosses such a top, or loses one of two fragments other than H, sooner than it returns to the gas. Otherwise, where no form stays the surface is taken to be clean, though a few molecules may still break there, and where only another form does, whose layer wasn't calculated, the precursor has no rate. A layer is full by our own cut-off on what a further molecule gains, and a missing molecule's site is as it was before the inhibitor came. Further bonds, cross-links and reactions of a molecule's leftover ligands are left out, and only a few sorts of loss were searched. A form that has given off a by-product is assumed not to return, though on a hydroxylated oxide it might, by taking a neighbouring OH's proton.", "the_inhibitor's_fate": {"W(110)": {"r²SCAN+rVV10": ["thins or decomposes", "thins or decomposes", "thins or decomposes"], "rev-vdW-DF2": ["thins or decomposes", "thins or decomposes", "thins or decomposes"], "optB88-vdW": ["thins or decomposes", "thins or decomposes", "thins or decomposes"]}, "dried SiO₂": {"r²SCAN+rVV10": ["stays", "has no known fate (its layer's energies and a lone molecule's disagree)", "has no known fate (its layer's energies and a lone molecule's disagree)"], "rev-vdW-DF2": ["stays", "has no known fate (its layer's energies and a lone molecule's disagree)", "has no known fate (its layer's energies and a lone molecule's disagree)"], "optB88-vdW": ["stays", "stays", "has no known fate (its layer's energies and a lone molecule's disagree)"], "HSE06-D3(BJ)": ["stays", "stays", "has no known fate (its layer's energies and a lone molecule's disagree)"], "ωB97M-V": ["stays", "has no known fate (its layer's energies and a lone molecule's disagree)", "has no known fate (its layer's energies and a lone molecule's disagree)"]}}}, "run_times": {"about": "Measured hours of all the calculations that this pair draws on, most of which other records share. A card is a GPU.", "programs": ["dft", "dft", "PET-MAD-S 1.6.0", "dft-python", "simple-dftd3 1.7"], "r²SCAN+rVV10": {"core_hours": 1616.86}, "rev-vdW-DF2": {"core_hours": 234.23}, "optB88-vdW": {"core_hours": 251.71}, "HSE06-D3(BJ)": {"core_hours": 32.69, "card_hours": 0.01}, "ωB97M-V": {"core_hours": 112.51, "card_hours": 0.01}, "searches, and other runs": {"core_hours": 639.97, "card_hours": 0.19}}}